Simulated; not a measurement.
{"formula": "SrYFe2O6", "space_group": "Pmn2_1", "property": "magnetic ground state among collinear orders", "method": {"name": "r²SCAN+U (U = 2.5 eV on Fe)", "program": "dft", "known_error": "On oxides and halides with a U in our tests, it told rightly whether a magnet has a net moment or is an antiferromagnet in 158 of 184, missed measured ordered moments by 0.3 μB on average, and gave an order to 10 of 11 that really have none. Its competing phases and elements may have used any of our builds. Put on one zero, their energies agreed within 0.13 meV per atom in nine of ten, but about one magnetic run in fifty ended in another state."}, "notes": ["The moments are spins alone, and a site's is that within a sphere whose radius is about 0.4 of its atom's shortest bond.", "A label such as O1 counts that element's sites, in the structure's order."], "caution": "Some of these results are doubtful; see the notes after them.", "structure": {"cell": {"a": 7.606, "b": 5.568, "c": 5.39}, "sites": [["Sr", "2a", 0, 0.2224, 0], ["Y", "2a", 0, 0.684, 0.4806], ["Fe", "4b", 0.2491, 0.7618, 0.9935], ["O", "2a", 0, 0.2749, 0.5474], ["O", "2a", 0, 0.7665, 0.8969], ["O", "4b", 0.2012, 0.9442, 0.2977], ["O", "4b", 0.2191, 0.4725, 0.2245]], "relaxed_in": "r²SCAN+U (U = 2.5 eV on Fe)", "starting_structure": "a guess, made by putting other elements into another crystal's structure, and relaxing or resizing it with learned potentials"}, "values": {"magnetic_order": "antiferromagnetic", "kind_of_order_is_decided_in_this_method": true, "net_moment_μB_per_formula_unit": 0.0, "site_moments_μB": {"Fe": [3.71, -3.71], "O1": [0.07, -0.07], "O2": [0.11, -0.11], "O4": [0.06, -0.06]}, "list_of_orders": [{"order": "the ground state's order (spins opposed in 2/3 of the Fe–Fe pairs at 3.81 Å, none at 3.84 Å, none at 3.92 Å and all at 5.53 Å)", "energy_meV_per_magnetic_atom": -13.8}, {"order": "parallel spins", "energy_meV_per_magnetic_atom": 0}, {"order": "spins opposed in 1/3 of the Fe–Fe pairs at 3.81 Å, none at 3.84 Å, half at 3.92 Å and none at 5.53 Å", "energy_meV_per_magnetic_atom": 6.6}, {"order": "spins opposed in 1/3 of the Fe–Fe pairs at 3.81 Å, none at 3.84 Å, half at 3.92 Å and all at 5.53 Å", "energy_meV_per_magnetic_atom": 9.6}, {"order": "spins opposed in all of the Fe–Fe pairs at 3.81 Å, all at 3.84 Å, all at 3.92 Å and none at 5.53 Å", "energy_meV_per_magnetic_atom": 139}]}, "ground_state": {"method": "r²SCAN+U", "program": "dft", "energy_above_hull_meV_per_atom": 36}, "notes_on_the_results": {"notes": ["By their coarse meshes of k-points, the list's energies can be several meV off.", "Spins are opposed in 2/3 of the Fe–Fe pairs at 3.78 Å and in none at 3.82 Å. The spins form (010) layers 2.6 to 2.9 Å apart, two up and two down. The pairs that O bridges at over 140° are Fe–O–Fe at 3.78 Å (147 to 149°), 2/3 opposed; and Fe–O–Fe at 3.82 Å (159°) and 3.97 Å (163°), all parallel.", "This is the lowest state found from 15 collinear starts. The list's distances and energies, per Fe, are from rougher runs with fewer k-points, on the structure relaxed from parallel spins. With the two compared states relaxed and with the full k-points, this state lies 19.9 meV per Fe below parallel spins. The list leaves out further states, from +13.4 up.", "The electrons with a U may settle in several states, and this is the lowest that a search found in this cell.", "The crystal comes out as a metal with its U, which suits insulators: a U favours moments, and an order of charges or orbitals that would open a gap can be missed."]}}